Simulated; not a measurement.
{"material": "amorphous Si₀.₈Sc₀.₂O₁.₉ on GaN", "family": "amorphous insulators on GaN and silicon carbide", "design": {"channel": "GaN", "host": "Si", "guest": "Sc", "share": 0.2, "nitrogen": 0}, "what": "one periodic stack of amorphous Si₀.₈Sc₀.₂O₁.₉ and GaN(0001), with two interfaces", "formula": "Ga120Sc8H18N120O85Si32", "method": "Quenched from the melt with the learned potential PET-MAD, and partly relaxed in r²SCAN with the channel's inner planes held. The barriers use this stack's line-up, HSE06 edges for the channel, and dielectric-dependent PBE0 edges for the vibrating glass. The channel is two mirrored halves, whose backs are capped with hydrogen and face each other across a gap.", "check_against_measurements": {"summary": "Barriers for holes were compared with 18 photoemission values from three groups, mostly of simple oxides on GaN. A change of insulator within one group's values was 0.63 eV off, against 1.03 eV for predicting no change, but among the metal oxides alone it was hardly better than predicting no change. Barriers for electrons failed the same check (1.6 eV off, no better than no change), and oxynitrides, the interface's own dipole and the other properties are unchecked.", "properties": {"barrier for holes": {"bar": "missed, with an error in a change of 0.63 eV, where 0.5 was allowed and predicting no change gives 1.03", "least_change_taken_as_resolved": "0.65 eV"}}, "failed": {"barrier for electrons": "an error in a change of 1.63 eV, against a bar of 0.50 and 1.60 for predicting no change"}}, "known_limit": "Against 12 measured cases on GaN and SiC, ten of this method's conduction edges were within about 0.8 eV, as often high as low. MgO's was about 3 eV too low, and that of an oxide of Al and Ti 1.5 eV too high. So a change in the barrier for electrons between insulators was no better than predicting none.", "caveats": ["By our own rule, a cell is partly crystallised if its cations' strongest Bragg peak is over half a perfect crystal's. Glassy ones have 0.15 to 0.4 of it, and some lie between.", "The hybrid's gaps of these glasses can miss those of real films by about 2 eV either way. Silica's is 9.9 eV against a measured 8.9 (Afanas'ev and Stesmans, 2000), and MgO's barriers on GaN are 2.3 eV for holes and 0.1 for electrons, against a measured 1.2 and 2.8 (Supardan and colleagues, 2019)."], "against_photoemission": "This very pair wasn't compared. In the check's SiO₂ on GaN, the barrier for holes is within 0.1 eV of the median of 2 series of measurements (whose values span 1.2 eV). This design may miss by another amount.", "quench_ps": 13.8, "partly_crystallised": false, "strongest_bragg_peak_of_the_cations": 0.292, "barriers_ev": {"electrons": 3.423, "holes": 2.476}, "r2scan_gap_at_one_k_point_ev": 2.21, "largest_force_left_ev_angstrom": 0.097, "structure_from_learned_potential": {"lattice_angstrom": [[9.567, 5.524, 0.0], [-9.567, 5.524, 0.0], [0.0, 0.0, 46.637]], "sites_fractional": [["Ga", 0.005, 0.5071, 0.6016], ["Ga", 0.1788, 0.8386, 0.5982], ["Ga", 0.0006, 0.0021, 0.6022], ["Ga", 0.1591, 0.3286, 0.6036], ["Ga", 0.3368, 0.6641, 0.6053], ["Ga", 0.3355, 0.179, 0.6035], ["Ga", 0.5018, 0.501, 0.6006], ["Ga", 0.6723, 0.8452, 0.6025], ["Ga", 0.4934, 0.001, 0.6039], ["Ga", 0.6571, 0.322, 0.6023], ["Ga", 0.8322, 0.6647, 0.5958], ["Ga", 0.8319, 0.1715, 0.5993], ["N", 0.176, 0.6716, 0.5878], ["N", 0.3333, 0.0118, 0.5875], ["N", 0.164, 0.1661, 0.5881], ["N", 0.3299, 0.4956, 0.589], ["N", 0.4993, 0.8333, 0.5897], ["N", 0.5018, 0.336, 0.5865], ["N", 0.6697, 0.6744, 0.5883], ["N", 0.8384, 0.0065, 0.5869], ["N", 0.6596, 0.1595, 0.5869], ["N", 0.8285, 0.4945, 0.589], ["N", 0.004, 0.8315, 0.5887], ["N", 0.0014, 0.3413, 0.587], ["Ga", 0.1688, 0.6667, 0.5459], ["Ga", 0.335, 0.0035, 0.5459], ["Ga", 0.167, 0.1673, 0.5466], ["Ga", 0.3317, 0.499, 0.547], ["Ga", 0.4992, 0.8332, 0.5474], ["Ga", 0.4998, 0.3329, 0.5458], ["Ga", 0.6653, 0.6678, 0.5456], ["Ga", 0.834, 0.0009, 0.5458], ["Ga", 0.665, 0.165, 0.5458], ["Ga", 0.8322, 0.4969, 0.5459], ["Ga", 0.0017, 0.8349, 0.5454], ["Ga", 0.0011, 0.3343, 0.5459], ["N", 0.0, 0.5, 0.5322], ["N", 0.1667, 0.8333, 0.5322], ["N", 0.0, 0.0, 0.5322], ["N", 0.1667, 0.3333, 0.5322], ["N", 0.3333, 0.6667, 0.5322], ["N", 0.3333, 0.1667, 0.5322], ["N", 0.5, 0.5, 0.5322], ["N", 0.6667, 0.8333, 0.5322], ["N", 0.5, 0.0, 0.5322], ["N", 0.6667, 0.3333, 0.5322], ["N", 0.8333, 0.6667, 0.5322], ["N", 0.8333, 0.1667, 0.5322], ["Ga", 0.0, 0.5, 0.4902], ["Ga", 0.1667, 0.8333, 0.4902], ["Ga", 0.0, 0.0, 0.4902], ["Ga", 0.1667, 0.3333, 0.4902], ["Ga", 0.3333, 0.6667, 0.4902], ["Ga", 0.3333, 0.1667, 0.4902], ["Ga", 0.5, 0.5, 0.4902], ["Ga", 0.6667, 0.8333, 0.4902], ["Ga", 0.5, 0.0, 0.4902], ["Ga", 0.6667, 0.3333, 0.4902], ["Ga", 0.8333, 0.6667, 0.4902], ["Ga", 0.8333, 0.1667, 0.4902], ["N", 0.1667, 0.6667, 0.4765], ["N", 0.3333, 1.0, 0.4765], ["N", 0.1667, 0.1667, 0.4765], ["N", 0.3333, 0.5, 0.4765], ["N", 0.5, 0.8333, 0.4765], ["N", 0.5, 0.3333, 0.4765], ["N", 0.6667, 0.6667, 0.4765], ["N", 0.8333, 1.0, 0.4765], ["N", 0.6667, 0.1667, 0.4765], ["N", 0.8333, 0.5, 0.4765], ["N", 0.0, 0.8333, 0.4765], ["N", 1.0, 0.3333, 0.4765], ["Ga", 0.1667, 0.6667, 0.4346], ["Ga", 0.3333, 1.0, 0.4346], ["Ga", 0.1667, 0.1667, 0.4346], ["Ga", 0.3333, 0.5, 0.4346], ["Ga", 0.5, 0.8333, 0.4346], ["Ga", 0.5, 0.3333, 0.4346], ["Ga", 0.6667, 0.6667, 0.4346], ["Ga", 0.8333, 1.0, 0.4346], ["Ga", 0.6667, 0.1667, 0.4346], ["Ga", 0.8333, 0.5, 0.4346], ["Ga", 0.0, 0.8333, 0.4346], ["Ga", 1.0, 0.3333, 0.4346], ["N", 0.0, 0.5, 0.4208], ["N", 0.1667, 0.8333, 0.4208], ["N", 0.0, 0.0, 0.4208], ["N", 0.1667, 0.3333, 0.4208], ["N", 0.3333, 0.6667, 0.4208], ["N", 0.3333, 0.1667, 0.4208], ["N", 0.5, 0.5, 0.4208], ["N", 0.6667, 0.8333, 0.4208], ["N", 0.5, 0.0, 0.4208], ["N", 0.6667, 0.3333, 0.4208], ["N", 0.8333, 0.6667, 0.4208], ["N", 0.8333, 0.1667, 0.4208], ["Ga", 0.0, 0.5, 0.3789], ["Ga", 0.1667, 0.8333, 0.3789], ["Ga", 0.0, 0.0, 0.3789], ["Ga", 0.1667, 0.3333, 0.3789], ["Ga", 0.3333, 0.6667, 0.3789], ["Ga", 0.3333, 0.1667, 0.3789], ["Ga", 0.5, 0.5, 0.3789], ["Ga", 0.6667, 0.8333, 0.3789], ["Ga", 0.5, 0.0, 0.3789], ["Ga", 0.6667, 0.3333, 0.3789], ["Ga", 0.8333, 0.6667, 0.3789], ["Ga", 0.8333, 0.1667, 0.3789], ["N", 0.1667, 0.6667, 0.3651], ["N", 0.3333, 1.0, 0.3651], ["N", 0.1667, 0.1667, 0.3651], ["N", 0.3333, 0.5, 0.3651], ["N", 0.5, 0.8333, 0.3651], ["N", 0.5, 0.3333, 0.3651], ["N", 0.6667, 0.6667, 0.3651], ["N", 0.8333, 1.0, 0.3651], ["N", 0.6667, 0.1667, 0.3651], ["N", 0.8333, 0.5, 0.3651], ["N", 0.0, 0.8333, 0.3651], ["N", 1.0, 0.3333, 0.3651], ["H", 0.3333, 1.0, 0.3433], ["H", 0.1667, 0.1667, 0.3433], ["H", 0.3333, 0.5, 0.3433], ["H", 0.5, 0.8333, 0.3433], ["H", 0.6667, 0.6667, 0.3433], ["H", 0.6667, 0.1667, 0.3433], ["H", 0.8333, 0.5, 0.3433], ["H", 0.0, 0.8333, 0.3433], ["H", 1.0, 0.3333, 0.3433], ["Ga", 0.9792, 0.48, 0.0003], ["Ga", 0.1576, 0.831, 0.9977], ["Ga", 0.0036, 0.0054, 0.9999], ["Ga", 0.1663, 0.3285, 0.0008], ["Ga", 0.3273, 0.6602, 0.0057], ["Ga", 0.3391, 0.167, 0.0015], ["Ga", 0.5051, 0.5018, 0.9994], ["Ga", 0.6667, 0.8354, 0.9997], ["Ga", 0.499, 0.9969, 1.0], ["Ga", 0.6818, 0.3346, 0.0005], ["Ga", 0.8317, 0.6742, 0.0002], ["Ga", 0.8301, 0.1842, 0.9998], ["N", 0.1565, 0.6582, 0.0108], ["N", 0.3293, 0.9906, 0.0129], ["N", 0.1732, 0.1675, 0.015], ["N", 0.3342, 0.4968, 0.0133], ["N", 0.4955, 0.8271, 0.0138], ["N", 0.5102, 0.3378, 0.0132], ["N", 0.665, 0.6722, 0.0148], ["N", 0.8314, 0.0082, 0.011], ["N", 0.6568, 0.1599, 0.0157], ["N", 0.8337, 0.5117, 0.0149], ["N", 0.9984, 0.8374, 0.014], ["N", 0.005, 0.3324, 0.0157], ["Ga", 0.1634, 0.6657, 0.0552], ["Ga", 0.3328, 0.9983, 0.0551], ["Ga", 0.1674, 0.1665, 0.056], ["Ga", 0.3336, 0.4979, 0.056], ["Ga", 0.5011, 0.8339, 0.0561], ["Ga", 0.5022, 0.3344, 0.0552], ["Ga", 0.6667, 0.6673, 0.0558], ["Ga", 0.8335, 0.0018, 0.0545], ["Ga", 0.6656, 0.1661, 0.0564], ["Ga", 0.833, 0.5018, 0.056], ["Ga", 0.9997, 0.8338, 0.0554], ["Ga", 0.0007, 0.333, 0.0564], ["N", 0.0, 0.5, 0.0694], ["N", 0.1667, 0.8333, 0.0694], ["N", 0.0, 0.0, 0.0694], ["N", 0.1667, 0.3333, 0.0694], ["N", 0.3333, 0.6667, 0.0694], ["N", 0.3333, 0.1667, 0.0694], ["N", 0.5, 0.5, 0.0694], ["N", 0.6667, 0.8333, 0.0694], ["N", 0.5, 0.0, 0.0694], ["N", 0.6667, 0.3333, 0.0694], ["N", 0.8333, 0.6667, 0.0694], ["N", 0.8333, 0.1667, 0.0694], ["Ga", 0.0, 0.5, 0.1114], ["Ga", 0.1667, 0.8333, 0.1114], ["Ga", 0.0, 0.0, 0.1114], ["Ga", 0.1667, 0.3333, 0.1114], ["Ga", 0.3333, 0.6667, 0.1114], ["Ga", 0.3333, 0.1667, 0.1114], ["Ga", 0.5, 0.5, 0.1114], ["Ga", 0.6667, 0.8333, 0.1114], ["Ga", 0.5, 0.0, 0.1114], ["Ga", 0.6667, 0.3333, 0.1114], ["Ga", 0.8333, 0.6667, 0.1114], ["Ga", 0.8333, 0.1667, 0.1114], ["N", 0.1667, 0.6667, 0.1251], ["N", 0.3333, 1.0, 0.1251], ["N", 0.1667, 0.1667, 0.1251], ["N", 0.3333, 0.5, 0.1251], ["N", 0.5, 0.8333, 0.1251], ["N", 0.5, 0.3333, 0.1251], ["N", 0.6667, 0.6667, 0.1251], ["N", 0.8333, 1.0, 0.1251], ["N", 0.6667, 0.1667, 0.1251], ["N", 0.8333, 0.5, 0.1251], ["N", 0.0, 0.8333, 0.1251], ["N", 1.0, 0.3333, 0.1251], ["Ga", 0.1667, 0.6667, 0.1671], ["Ga", 0.3333, 1.0, 0.1671], ["Ga", 0.1667, 0.1667, 0.1671], ["Ga", 0.3333, 0.5, 0.1671], ["Ga", 0.5, 0.8333, 0.1671], ["Ga", 0.5, 0.3333, 0.1671], ["Ga", 0.6667, 0.6667, 0.1671], ["Ga", 0.8333, 1.0, 0.1671], ["Ga", 0.6667, 0.1667, 0.1671], ["Ga", 0.8333, 0.5, 0.1671], ["Ga", 0.0, 0.8333, 0.1671], ["Ga", 1.0, 0.3333, 0.1671], ["N", 0.0, 0.5, 0.1808], ["N", 0.1667, 0.8333, 0.1808], ["N", 0.0, 0.0, 0.1808], ["N", 0.1667, 0.3333, 0.1808], ["N", 0.3333, 0.6667, 0.1808], ["N", 0.3333, 0.1667, 0.1808], ["N", 0.5, 0.5, 0.1808], ["N", 0.6667, 0.8333, 0.1808], ["N", 0.5, 0.0, 0.1808], ["N", 0.6667, 0.3333, 0.1808], ["N", 0.8333, 0.6667, 0.1808], ["N", 0.8333, 0.1667, 0.1808], ["Ga", 0.0, 0.5, 0.2228], ["Ga", 0.1667, 0.8333, 0.2228], ["Ga", 0.0, 0.0, 0.2228], ["Ga", 0.1667, 0.3333, 0.2228], ["Ga", 0.3333, 0.6667, 0.2228], ["Ga", 0.3333, 0.1667, 0.2228], ["Ga", 0.5, 0.5, 0.2228], ["Ga", 0.6667, 0.8333, 0.2228], ["Ga", 0.5, 0.0, 0.2228], ["Ga", 0.6667, 0.3333, 0.2228], ["Ga", 0.8333, 0.6667, 0.2228], ["Ga", 0.8333, 0.1667, 0.2228], ["N", 0.1667, 0.6667, 0.2365], ["N", 0.3333, 1.0, 0.2365], ["N", 0.1667, 0.1667, 0.2365], ["N", 0.3333, 0.5, 0.2365], ["N", 0.5, 0.8333, 0.2365], ["N", 0.5, 0.3333, 0.2365], ["N", 0.6667, 0.6667, 0.2365], ["N", 0.8333, 1.0, 0.2365], ["N", 0.6667, 0.1667, 0.2365], ["N", 0.8333, 0.5, 0.2365], ["N", 0.0, 0.8333, 0.2365], ["N", 1.0, 0.3333, 0.2365], ["H", 0.3333, 1.0, 0.2584], ["H", 0.1667, 0.1667, 0.2584], ["H", 0.3333, 0.5, 0.2584], ["H", 0.5, 0.8333, 0.2584], ["H", 0.6667, 0.6667, 0.2584], ["H", 0.6667, 0.1667, 0.2584], ["H", 0.8333, 0.5, 0.2584], ["H", 0.0, 0.8333, 0.2584], ["H", 1.0, 0.3333, 0.2584], ["O", 0.3281, 0.6202, 0.6431], ["O", 0.52, 0.6833, 0.6827], ["O", 0.8879, 0.2863, 0.7349], ["O", 0.5811, 0.2278, 0.7418], ["O", 0.2915, 0.9885, 0.9226], ["Si", 0.6424, 0.3116, 0.6664], ["O", 0.896, 0.0954, 0.6776], ["O", 0.3823, 0.9285, 0.6363], ["O", 0.9614, 0.6098, 0.6919], ["O", 0.8369, 0.0322, 0.7737], ["O", 0.8136, 0.2216, 0.8278], ["Sc", 0.9773, 0.1687, 0.8105], ["O", 0.0384, 0.5776, 0.6382], ["O", 0.8755, 0.053, 0.8721], ["Si", 0.792, 0.9064, 0.8569], ["O", 0.0587, 0.5798, 0.738], ["Si", 0.3906, 0.9374, 0.671], ["Si", 0.1772, 0.1812, 0.7436], ["Si", 0.5115, 0.2901, 0.8816], ["O", 0.9644, 0.1522, 0.9234], ["Si", 0.4257, 0.3682, 0.6586], ["O", 0.9764, 0.9618, 0.6404], ["O", 0.3328, 0.2196, 0.7345], ["O", 0.6516, 0.809, 0.9564], ["O", 0.896, 0.6098, 0.87], ["O", 0.7838, 0.4506, 0.6549], ["O", 0.5882, 0.4994, 0.7732], ["O", 0.2572, 0.5802, 0.6995], ["Si", 0.1191, 0.9572, 0.8183], ["Si", 0.5712, 0.9315, 0.7143], ["O", 0.0938, 0.8571, 0.8462], ["O", 0.7085, 0.8956, 0.64], ["Si", 0.2234, 0.4097, 0.7834], ["Si", 0.5554, 0.9064, 0.8786], ["O", 0.3913, 0.7989, 0.8818], ["O", 0.1134, 0.8067, 0.9599], ["Si", 0.3032, 0.6955, 0.9083], ["O", 0.2098, 0.8917, 0.7443], ["O", 0.5335, 0.4975, 0.6385], ["Sc", 0.8728, 0.0883, 0.7303], ["O", 0.8305, 0.334, 0.9767], ["O", 0.0334, 0.0303, 0.962], ["O", 0.6212, 0.7546, 0.7859], ["Si", 0.3421, 0.1485, 0.9321], ["Si", 0.6607, 0.656, 0.9465], ["O", 0.6743, 0.3789, 0.8728], ["O", 0.4362, 0.887, 0.7341], ["O", 0.0355, 0.8373, 0.9038], ["O", 0.4041, 0.7458, 0.9369], ["O", 0.5308, 0.9291, 0.6812], ["Si", 0.0622, 0.8697, 0.7553], ["Si", 0.9271, 0.5912, 0.7261], ["Sc", 0.3907, 0.0683, 0.7293], ["Si", 0.5498, 0.5885, 0.7937], ["O", 0.3105, 0.4837, 0.8491], ["Si", 0.7302, 0.2621, 0.7259], ["O", 0.5778, 0.5725, 0.8293], ["O", 0.6198, 0.9544, 0.9108], ["O", 0.6492, 0.6015, 0.7178], ["Sc", 0.695, 0.5825, 0.8753], ["O", 0.0863, 0.2279, 0.7237], ["O", 0.935, 0.7295, 0.7408], ["Sc", 0.244, 0.7371, 0.7211], ["O", 0.7041, 0.2567, 0.6912], ["O", 0.2872, 0.0354, 0.8122], ["Sc", 0.5713, 0.4164, 0.735], ["O", 0.0594, 0.0113, 0.7446], ["O", 0.5674, 0.9917, 0.9642], ["O", 0.3797, 0.5101, 0.797], ["Sc", 0.8745, 0.4023, 0.8607], ["Si", 0.9429, 0.5063, 0.6655], ["Si", 0.1497, 0.8388, 0.9267], ["O", 0.6109, 0.9851, 0.8022], ["O", 0.5329, 0.3528, 0.6819], ["Si", 0.9476, 0.1952, 0.8915], ["O", 0.071, 0.0692, 0.8245], ["Si", 0.3583, 0.5783, 0.674], ["O", 0.3259, 0.23, 0.6404], ["O", 0.2226, 0.1873, 0.9243], ["O", 0.8006, 0.6799, 0.962], ["Si", 0.412, 0.1688, 0.8277], ["O", 0.1, 0.2877, 0.8763], ["O", 0.1706, 0.713, 0.9142], ["O", 0.3351, 0.4199, 0.6771], ["O", 0.8475, 0.7998, 0.8645], ["O", 0.2553, 0.5371, 0.9002], ["O", 0.8613, 0.2751, 0.89], ["O", 0.78, 0.4462, 0.7314], ["O", 0.6864, 0.0842, 0.7263], ["Si", 0.7082, 0.9188, 0.7937], ["O", 0.8274, 0.2143, 0.6369], ["Si", 0.4245, 0.4418, 0.8413], ["O", 0.2494, 0.811, 0.6841], ["Si", 0.5606, 0.8803, 0.9417], ["O", 0.0995, 0.3685, 0.8061], ["O", 0.5781, 0.2299, 0.6368], ["Si", 0.6473, 0.1097, 0.8257], ["O", 0.6288, 0.8208, 0.8657], ["O", 0.8067, 0.8221, 0.6836], ["O", 0.4091, 0.0735, 0.6883], ["O", 0.98, 0.3822, 0.6779], ["O", 0.0447, 0.8608, 0.79], ["Sc", 0.0947, 0.4204, 0.7222], ["Si", 0.6596, 0.7294, 0.7007], ["O", 0.6675, 0.8593, 0.7214], ["Si", 0.8456, 0.9416, 0.6591], ["O", 0.5199, 0.5331, 0.9609], ["Si", 0.0924, 0.1723, 0.9436], ["O", 0.6684, 0.642, 0.9124], ["O", 0.5591, 0.186, 0.8167], ["O", 0.0779, 0.5033, 0.8584], ["O", 0.2253, 0.4835, 0.7542], ["O", 0.1411, 0.3115, 0.9626], ["O", 0.0938, 0.2828, 0.6407], ["O", 0.4122, 0.1543, 0.8624], ["O", 0.4843, 0.2512, 0.9145], ["O", 0.3929, 0.3043, 0.8229], ["Si", 0.1824, 0.4552, 0.8703], ["O", 0.7993, 0.9363, 0.8228], ["Si", 0.9541, 0.2442, 0.6578], ["Si", 0.9853, 0.7785, 0.8717], ["O", 0.3878, 0.1734, 0.9648], ["O", 0.5898, 0.0333, 0.857], ["O", 0.4751, 0.4169, 0.8735], ["O", 0.1851, 0.2451, 0.7757]]}, "structure_after_r2scan": {"lattice_angstrom": [[9.567, 5.524, 0.0], [-9.567, 5.524, 0.0], [0.0, 0.0, 46.637]], "sites_fractional": [["Ga", 0.0053, 0.5074, 0.6013], ["Ga", 0.1784, 0.8381, 0.5986], ["Ga", 0.0006, 0.0019, 0.6021], ["Ga", 0.1589, 0.3287, 0.6036], ["Ga", 0.3371, 0.6639, 0.6051], ["Ga", 0.3357, 0.1793, 0.6033], ["Ga", 0.5021, 0.5011, 0.6007], ["Ga", 0.6726, 0.8455, 0.6024], ["Ga", 0.4933, 0.0002, 0.6032], ["Ga", 0.6574, 0.322, 0.602], ["Ga", 0.8323, 0.6647, 0.5964], ["Ga", 0.8321, 0.1718, 0.5993], ["N", 0.1764, 0.6719, 0.5878], ["N", 0.333, 0.0114, 0.5875], ["N", 0.1642, 0.1665, 0.5882], ["N", 0.3302, 0.4955, 0.589], ["N", 0.4995, 0.8331, 0.5895], ["N", 0.5021, 0.3363, 0.5865], ["N", 0.67, 0.6746, 0.5883], ["N", 0.8388, 0.007, 0.5868], ["N", 0.6601, 0.1597, 0.5868], ["N", 0.8289, 0.4949, 0.5888], ["N", 0.0041, 0.8317, 0.5888], ["N", 0.0017, 0.3413, 0.587], ["Ga", 0.1691, 0.6669, 0.546], ["Ga", 0.3348, 0.0035, 0.5459], ["Ga", 0.167, 0.1674, 0.5467], ["Ga", 0.3317, 0.4988, 0.547], ["Ga", 0.4993, 0.8331, 0.5473], ["Ga", 0.4998, 0.333, 0.5458], ["Ga", 0.6654, 0.6679, 0.5457], ["Ga", 0.8341, 0.0011, 0.5458], ["Ga", 0.6651, 0.165, 0.5457], ["Ga", 0.8322, 0.4971, 0.5459], ["Ga", 0.0017, 0.8348, 0.5456], ["Ga", 0.0012, 0.3343, 0.5459], ["N", 0.0, 0.5, 0.5322], ["N", 0.1667, 0.8333, 0.5322], ["N", 0.0, 0.0, 0.5322], ["N", 0.1667, 0.3333, 0.5322], ["N", 0.3333, 0.6667, 0.5322], ["N", 0.3333, 0.1667, 0.5322], ["N", 0.5, 0.5, 0.5322], ["N", 0.6667, 0.8333, 0.5322], ["N", 0.5, 0.0, 0.5322], ["N", 0.6667, 0.3333, 0.5322], ["N", 0.8333, 0.6667, 0.5322], ["N", 0.8333, 0.1667, 0.5322], ["Ga", 0.0, 0.5, 0.4902], ["Ga", 0.1667, 0.8333, 0.4902], ["Ga", 0.0, 0.0, 0.4902], ["Ga", 0.1667, 0.3333, 0.4902], ["Ga", 0.3333, 0.6667, 0.4902], ["Ga", 0.3333, 0.1667, 0.4902], ["Ga", 0.5, 0.5, 0.4902], ["Ga", 0.6667, 0.8333, 0.4902], ["Ga", 0.5, 0.0, 0.4902], ["Ga", 0.6667, 0.3333, 0.4902], ["Ga", 0.8333, 0.6667, 0.4902], ["Ga", 0.8333, 0.1667, 0.4902], ["N", 0.1667, 0.6667, 0.4765], ["N", 0.3333, 1.0, 0.4765], ["N", 0.1667, 0.1667, 0.4765], ["N", 0.3333, 0.5, 0.4765], ["N", 0.5, 0.8333, 0.4765], ["N", 0.5, 0.3333, 0.4765], ["N", 0.6667, 0.6667, 0.4765], ["N", 0.8333, 1.0, 0.4765], ["N", 0.6667, 0.1667, 0.4765], ["N", 0.8333, 0.5, 0.4765], ["N", 0.0, 0.8333, 0.4765], ["N", 1.0, 0.3333, 0.4765], ["Ga", 0.1667, 0.6667, 0.4346], ["Ga", 0.3333, 1.0, 0.4346], ["Ga", 0.1667, 0.1667, 0.4346], ["Ga", 0.3333, 0.5, 0.4346], ["Ga", 0.5, 0.8333, 0.4346], ["Ga", 0.5, 0.3333, 0.4346], ["Ga", 0.6667, 0.6667, 0.4346], ["Ga", 0.8333, 1.0, 0.4346], ["Ga", 0.6667, 0.1667, 0.4346], ["Ga", 0.8333, 0.5, 0.4346], ["Ga", 0.0, 0.8333, 0.4346], ["Ga", 1.0, 0.3333, 0.4346], ["N", 0.0, 0.5, 0.4208], ["N", 0.1667, 0.8333, 0.4208], ["N", 0.0, 0.0, 0.4208], ["N", 0.1667, 0.3333, 0.4208], ["N", 0.3333, 0.6667, 0.4208], ["N", 0.3333, 0.1667, 0.4208], ["N", 0.5, 0.5, 0.4208], ["N", 0.6667, 0.8333, 0.4208], ["N", 0.5, 0.0, 0.4208], ["N", 0.6667, 0.3333, 0.4208], ["N", 0.8333, 0.6667, 0.4208], ["N", 0.8333, 0.1667, 0.4208], ["Ga", 0.0, 0.5, 0.3789], ["Ga", 0.1667, 0.8333, 0.3789], ["Ga", 0.0, 0.0, 0.3789], ["Ga", 0.1667, 0.3333, 0.3789], ["Ga", 0.3333, 0.6667, 0.3789], ["Ga", 0.3333, 0.1667, 0.3789], ["Ga", 0.5, 0.5, 0.3789], ["Ga", 0.6667, 0.8333, 0.3789], ["Ga", 0.5, 0.0, 0.3789], ["Ga", 0.6667, 0.3333, 0.3789], ["Ga", 0.8333, 0.6667, 0.3789], ["Ga", 0.8333, 0.1667, 0.3789], ["N", 0.1667, 0.6667, 0.3651], ["N", 0.3333, 1.0, 0.3651], ["N", 0.1667, 0.1667, 0.3651], ["N", 0.3333, 0.5, 0.3651], ["N", 0.5, 0.8333, 0.3651], ["N", 0.5, 0.3333, 0.3651], ["N", 0.6667, 0.6667, 0.3651], ["N", 0.8333, 1.0, 0.3651], ["N", 0.6667, 0.1667, 0.3651], ["N", 0.8333, 0.5, 0.3651], ["N", 0.0, 0.8333, 0.3651], ["N", 1.0, 0.3333, 0.3651], ["H", 0.3333, 1.0, 0.3433], ["H", 0.1667, 0.1667, 0.3433], ["H", 0.3333, 0.5, 0.3433], ["H", 0.5, 0.8333, 0.3433], ["H", 0.6667, 0.6667, 0.3433], ["H", 0.6667, 0.1667, 0.3433], ["H", 0.8333, 0.5, 0.3433], ["H", 0.0, 0.8333, 0.3433], ["H", 1.0, 0.3333, 0.3433], ["Ga", 0.9791, 0.4787, 0.9997], ["Ga", 0.158, 0.8298, 0.9976], ["Ga", 0.0038, 0.0039, 0.9998], ["Ga", 0.1671, 0.327, 0.0007], ["Ga", 0.3279, 0.6595, 0.0053], ["Ga", 0.3394, 0.1647, 0.0011], ["Ga", 0.5048, 0.5002, 0.9994], ["Ga", 0.6668, 0.8335, 0.9999], ["Ga", 0.4994, 0.9952, 0.9998], ["Ga", 0.6814, 0.3329, 0.0001], ["Ga", 0.832, 0.6719, 0.0001], ["Ga", 0.8302, 0.1828, 0.9995], ["N", 0.1567, 0.657, 0.0107], ["N", 0.3298, 0.989, 0.013], ["N", 0.1738, 0.1656, 0.0149], ["N", 0.3346, 0.496, 0.0133], ["N", 0.4963, 0.8258, 0.0139], ["N", 0.5096, 0.3357, 0.0129], ["N", 0.6655, 0.6706, 0.0147], ["N", 0.8316, 0.0069, 0.0109], ["N", 0.6573, 0.1588, 0.0155], ["N", 0.8335, 0.5091, 0.0149], ["N", 0.9986, 0.8358, 0.0138], ["N", 0.0057, 0.3312, 0.0154], ["Ga", 0.1633, 0.6655, 0.0551], ["Ga", 0.3327, 0.9981, 0.055], ["Ga", 0.1676, 0.1663, 0.0559], ["Ga", 0.3336, 0.4979, 0.0559], ["Ga", 0.5011, 0.8338, 0.0561], ["Ga", 0.5022, 0.334, 0.055], ["Ga", 0.6668, 0.6672, 0.0558], ["Ga", 0.8335, 0.0018, 0.0544], ["Ga", 0.6656, 0.166, 0.0563], ["Ga", 0.8329, 0.5015, 0.056], ["Ga", 0.9996, 0.8336, 0.0553], ["Ga", 0.0007, 0.333, 0.0563], ["N", 0.0, 0.5, 0.0694], ["N", 0.1667, 0.8333, 0.0694], ["N", 0.0, 0.0, 0.0694], ["N", 0.1667, 0.3333, 0.0694], ["N", 0.3333, 0.6667, 0.0694], ["N", 0.3333, 0.1667, 0.0694], ["N", 0.5, 0.5, 0.0694], ["N", 0.6667, 0.8333, 0.0694], ["N", 0.5, 0.0, 0.0694], ["N", 0.6667, 0.3333, 0.0694], ["N", 0.8333, 0.6667, 0.0694], ["N", 0.8333, 0.1667, 0.0694], ["Ga", 0.0, 0.5, 0.1114], ["Ga", 0.1667, 0.8333, 0.1114], ["Ga", 0.0, 0.0, 0.1114], ["Ga", 0.1667, 0.3333, 0.1114], ["Ga", 0.3333, 0.6667, 0.1114], ["Ga", 0.3333, 0.1667, 0.1114], ["Ga", 0.5, 0.5, 0.1114], ["Ga", 0.6667, 0.8333, 0.1114], ["Ga", 0.5, 0.0, 0.1114], ["Ga", 0.6667, 0.3333, 0.1114], ["Ga", 0.8333, 0.6667, 0.1114], ["Ga", 0.8333, 0.1667, 0.1114], ["N", 0.1667, 0.6667, 0.1251], ["N", 0.3333, 1.0, 0.1251], ["N", 0.1667, 0.1667, 0.1251], ["N", 0.3333, 0.5, 0.1251], ["N", 0.5, 0.8333, 0.1251], ["N", 0.5, 0.3333, 0.1251], ["N", 0.6667, 0.6667, 0.1251], ["N", 0.8333, 1.0, 0.1251], ["N", 0.6667, 0.1667, 0.1251], ["N", 0.8333, 0.5, 0.1251], ["N", 0.0, 0.8333, 0.1251], ["N", 1.0, 0.3333, 0.1251], ["Ga", 0.1667, 0.6667, 0.1671], ["Ga", 0.3333, 1.0, 0.1671], ["Ga", 0.1667, 0.1667, 0.1671], ["Ga", 0.3333, 0.5, 0.1671], ["Ga", 0.5, 0.8333, 0.1671], ["Ga", 0.5, 0.3333, 0.1671], ["Ga", 0.6667, 0.6667, 0.1671], ["Ga", 0.8333, 1.0, 0.1671], ["Ga", 0.6667, 0.1667, 0.1671], ["Ga", 0.8333, 0.5, 0.1671], ["Ga", 0.0, 0.8333, 0.1671], ["Ga", 1.0, 0.3333, 0.1671], ["N", 0.0, 0.5, 0.1808], ["N", 0.1667, 0.8333, 0.1808], ["N", 0.0, 0.0, 0.1808], ["N", 0.1667, 0.3333, 0.1808], ["N", 0.3333, 0.6667, 0.1808], ["N", 0.3333, 0.1667, 0.1808], ["N", 0.5, 0.5, 0.1808], ["N", 0.6667, 0.8333, 0.1808], ["N", 0.5, 0.0, 0.1808], ["N", 0.6667, 0.3333, 0.1808], ["N", 0.8333, 0.6667, 0.1808], ["N", 0.8333, 0.1667, 0.1808], ["Ga", 0.0, 0.5, 0.2228], ["Ga", 0.1667, 0.8333, 0.2228], ["Ga", 0.0, 0.0, 0.2228], ["Ga", 0.1667, 0.3333, 0.2228], ["Ga", 0.3333, 0.6667, 0.2228], ["Ga", 0.3333, 0.1667, 0.2228], ["Ga", 0.5, 0.5, 0.2228], ["Ga", 0.6667, 0.8333, 0.2228], ["Ga", 0.5, 0.0, 0.2228], ["Ga", 0.6667, 0.3333, 0.2228], ["Ga", 0.8333, 0.6667, 0.2228], ["Ga", 0.8333, 0.1667, 0.2228], ["N", 0.1667, 0.6667, 0.2365], ["N", 0.3333, 1.0, 0.2365], ["N", 0.1667, 0.1667, 0.2365], ["N", 0.3333, 0.5, 0.2365], ["N", 0.5, 0.8333, 0.2365], ["N", 0.5, 0.3333, 0.2365], ["N", 0.6667, 0.6667, 0.2365], ["N", 0.8333, 1.0, 0.2365], ["N", 0.6667, 0.1667, 0.2365], ["N", 0.8333, 0.5, 0.2365], ["N", 0.0, 0.8333, 0.2365], ["N", 1.0, 0.3333, 0.2365], ["H", 0.3333, 1.0, 0.2584], ["H", 0.1667, 0.1667, 0.2584], ["H", 0.3333, 0.5, 0.2584], ["H", 0.5, 0.8333, 0.2584], ["H", 0.6667, 0.6667, 0.2584], ["H", 0.6667, 0.1667, 0.2584], ["H", 0.8333, 0.5, 0.2584], ["H", 0.0, 0.8333, 0.2584], ["H", 1.0, 0.3333, 0.2584], ["O", 0.3286, 0.62, 0.6429], ["O", 0.5191, 0.6848, 0.6828], ["O", 0.8869, 0.2863, 0.735], ["O", 0.5803, 0.2275, 0.741], ["O", 0.2951, 0.9797, 0.9218], ["Si", 0.6428, 0.3119, 0.6664], ["O", 0.8946, 0.0966, 0.6776], ["O", 0.385, 0.9277, 0.6359], ["O", 0.9649, 0.6146, 0.6914], ["O", 0.8379, 0.0311, 0.774], ["O", 0.8142, 0.2146, 0.8282], ["Sc", 0.9787, 0.1668, 0.8107], ["O", 0.0375, 0.5786, 0.6378], ["O", 0.8741, 0.0446, 0.873], ["Si", 0.7917, 0.9, 0.857], ["O", 0.0566, 0.5807, 0.7378], ["Si", 0.3945, 0.9396, 0.6704], ["Si", 0.1764, 0.1817, 0.7424], ["Si", 0.5127, 0.2827, 0.8811], ["O", 0.9736, 0.1562, 0.9229], ["Si", 0.4261, 0.3687, 0.6586], ["O", 0.976, 0.9647, 0.6403], ["O", 0.331, 0.2186, 0.7329], ["O", 0.6518, 0.8032, 0.9565], ["O", 0.8965, 0.604, 0.869], ["O", 0.7839, 0.4528, 0.6553], ["O", 0.5915, 0.4964, 0.7728], ["O", 0.2554, 0.5806, 0.6991], ["Si", 0.12, 0.9551, 0.8173], ["Si", 0.5717, 0.9319, 0.7142], ["O", 0.0912, 0.8512, 0.8448], ["O", 0.7083, 0.8972, 0.6398], ["Si", 0.2247, 0.4085, 0.7827], ["Si", 0.5543, 0.899, 0.8787], ["O", 0.3901, 0.7908, 0.8821], ["O", 0.1149, 0.8064, 0.9597], ["Si", 0.3028, 0.6855, 0.9084], ["O", 0.2073, 0.8935, 0.7428], ["O", 0.5336, 0.4979, 0.6385], ["Sc", 0.8725, 0.0884, 0.7303], ["O", 0.8307, 0.3321, 0.9761], ["O", 0.0323, 0.0278, 0.9619], ["O", 0.6251, 0.7514, 0.7858], ["Si", 0.3445, 0.1392, 0.9317], ["Si", 0.662, 0.6511, 0.9464], ["O", 0.6755, 0.3716, 0.8724], ["O", 0.4354, 0.8878, 0.7334], ["O", 0.0396, 0.8298, 0.9028], ["O", 0.4047, 0.736, 0.9369], ["O", 0.5341, 0.9312, 0.681], ["Si", 0.06, 0.8711, 0.7541], ["Si", 0.9262, 0.5927, 0.7255], ["Sc", 0.3897, 0.0688, 0.7279], ["Si", 0.5518, 0.5846, 0.7933], ["O", 0.314, 0.4789, 0.8487], ["Si", 0.7297, 0.2615, 0.7254], ["O", 0.5794, 0.5668, 0.8288], ["O", 0.6195, 0.9459, 0.9109], ["O", 0.6493, 0.6024, 0.7175], ["Sc", 0.6963, 0.5757, 0.8753], ["O", 0.0855, 0.2298, 0.723], ["O", 0.9323, 0.7303, 0.74], ["Sc", 0.2422, 0.7381, 0.7207], ["O", 0.7047, 0.2552, 0.6907], ["O", 0.2883, 0.0304, 0.8115], ["Sc", 0.5715, 0.4161, 0.7341], ["O", 0.0562, 0.0123, 0.7436], ["O", 0.5642, 0.984, 0.964], ["O", 0.3821, 0.5076, 0.796], ["Sc", 0.8765, 0.3973, 0.8601], ["Si", 0.9438, 0.5086, 0.6654], ["Si", 0.1515, 0.8314, 0.9263], ["O", 0.6113, 0.9779, 0.8029], ["O", 0.5336, 0.3536, 0.6819], ["Si", 0.9499, 0.1909, 0.8909], ["O", 0.0751, 0.0686, 0.8241], ["Si", 0.3577, 0.5787, 0.6739], ["O", 0.3268, 0.2312, 0.6402], ["O", 0.2243, 0.177, 0.9238], ["O", 0.8019, 0.6743, 0.9619], ["Si", 0.413, 0.1629, 0.8272], ["O", 0.099, 0.2803, 0.8741], ["O", 0.1702, 0.7019, 0.9154], ["O", 0.3361, 0.4209, 0.6772], ["O", 0.8471, 0.7933, 0.8647], ["O", 0.2544, 0.5275, 0.8998], ["O", 0.8639, 0.271, 0.8896], ["O", 0.7797, 0.4467, 0.7302], ["O", 0.6868, 0.0841, 0.7262], ["Si", 0.711, 0.9152, 0.7939], ["O", 0.8274, 0.2154, 0.6368], ["Si", 0.4274, 0.436, 0.8409], ["O", 0.253, 0.8153, 0.6838], ["Si", 0.5599, 0.8728, 0.9417], ["O", 0.1021, 0.3657, 0.8059], ["O", 0.5796, 0.2325, 0.6366], ["Si", 0.6478, 0.1029, 0.8262], ["O", 0.6278, 0.8144, 0.8653], ["O", 0.8057, 0.823, 0.6832], ["O", 0.4149, 0.0777, 0.6871], ["O", 0.9788, 0.3837, 0.6779], ["O", 0.0441, 0.8619, 0.7889], ["Sc", 0.0931, 0.4215, 0.722], ["Si", 0.6593, 0.7304, 0.7006], ["O", 0.6678, 0.8596, 0.7215], ["Si", 0.8451, 0.9438, 0.659], ["O", 0.5219, 0.5271, 0.9608], ["Si", 0.0979, 0.1697, 0.9433], ["O", 0.6691, 0.638, 0.9124], ["O", 0.561, 0.1802, 0.8168], ["O", 0.0804, 0.4988, 0.8575], ["O", 0.2238, 0.4839, 0.754], ["O", 0.1526, 0.3097, 0.9623], ["O", 0.0937, 0.2858, 0.6408], ["O", 0.411, 0.1479, 0.862], ["O", 0.4863, 0.2429, 0.9141], ["O", 0.3965, 0.2997, 0.8223], ["Si", 0.1837, 0.4491, 0.8693], ["O", 0.8025, 0.9312, 0.823], ["Si", 0.9533, 0.2454, 0.6578], ["Si", 0.9859, 0.7728, 0.8707], ["O", 0.3882, 0.1629, 0.9645], ["O", 0.5891, 0.0275, 0.8576], ["O", 0.4774, 0.4106, 0.8732], ["O", 0.1881, 0.2455, 0.7746]]}, "definitions": "The barrier for holes is the channel's valence edge less the insulator's, and that for electrons is the insulator's conduction edge less the channel's. By our own rule, the glass's valence edge passes over one filled level for every 20 anions, which in oxides usually puts it 0.2 to 0.7 eV under the highest, and with nitrogen can put it further. Its conduction edge passes over up to as many empty levels that are spread over fewer than ten atoms.", "run_times": ["r²SCAN and HSE06 on the channel's crystal (4 atoms): 11 s on 16 vCPUs (Intel Xeon).", "melt, quench and vibrations of the glass with PET-MAD, 6 runs (116 atoms): 1,742 to 3,213 s each on 4 vCPUs (AMD EPYC, Intel Xeon).", "r²SCAN relaxation of the glass in the DFT code, 6 runs (116 atoms): 104 to 599 s each on 16 vCPUs (AMD EPYC, Intel Xeon).", "levels of the glass in the DFT code, once with HSE06 and twice with dielectric-dependent PBE0, 6 runs (116 atoms): 260 to 508 s each on 16 vCPUs (AMD EPYC, Intel Xeon).", "melt and quench of the insulator on the channel with PET-MAD, 10 runs (293 atoms): 1,412 to 2,044 s each on 16 vCPUs (AMD EPYC).", "r²SCAN relaxation of the stack in the DFT code, 10 runs (383 atoms): 265 to 794 s each on 16 vCPUs (AMD EPYC, Intel Xeon)."]}